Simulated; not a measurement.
{"formula": "Zr2N2Se", "space_group": "P6_3/mmc", "property": "point defect", "of": {"defect": "Zr vacancy"}, "method": {"name": "r²SCAN supercell at one k-point, searched from several starting structures in PBEsol, corrected for its size, and set against HSE06's band edges", "program": "VASP 6.6.1, with our DFT code for the band edges and the permittivity, and pydefect 0.10.1 for the correction"}, "notes": ["Charges from +2 to −4 were calculated, in a supercell of 70 atoms whose images lie 9.7 Å apart. There, at one mean-value k-point, away from Γ, VASP relaxed 36 defect structures with PBEsol, and then, with r²SCAN, the best at each charge that the defect held. A relaxation stops, often at its first step in the second functional, once it is predicted to gain under 4 meV more in the first or 8 meV in the second, and that gain is counted. One that runs out of steps may have up to 50 meV left. The size correction (after Kumagai and Oba) uses a static permittivity of 21 to 28 by axis.", "At a charge of −2 or above, the vacancy's holes can bond the anions around it in many ways. So further starting structures brought those anions together, or moved one towards the empty site. The most promising new structures, if any, were also relaxed in r²SCAN, and count where it finds them clearly lower. A still lower one isn't ruled out.", "N₂ is taken as no richer than at 1000 K and 1 bar, and all else is at 0 K."], "caution": "Some of these results are doubtful; see the notes after them.", "structure": {"cell": {"a": 3.653, "c": 13.259}, "sites": [["Zr", "4f", "1/3", "2/3", 0.0982], ["N", "4f", "1/3", "2/3", 0.5658], ["Se", "2b", 0, 0, 0.25]], "relaxed_in": "r²SCAN", "starting_structure": "a calculated one from the Materials Project"}, "values": {"host_band_gap_eV": 1.16, "stable_charges": null, "transition_levels": [{"charges": "-2/-4", "above_valence_band_eV": null, "below_conduction_band_eV": null}], "formation_energy_with_fermi_level_at_valence_band_top_eV": {"+2": 5.4, "0": 6.3, "-2": null, "-4": 8.44}, "formation_energy_with_fermi_level_in_mid_gap_eV": 6.13, "growth_for_these_energies": {"favours_the_defect": "most", "chemical_potentials_from_elements_at_0_K_eV": {"Zr": -3.36}, "in_equilibrium_with": ["N₂ gas at 1000 K and 1 bar", "solid ZrSe₂ from the Materials Project"]}, "opposite_growth": {"chemical_potentials_from_elements_at_0_K_eV": {"Zr": -1.5}, "in_equilibrium_with": ["solid ZrN from our own calculations", "solid Zr₂Se₃ (structure by analogy)"], "adds_to_formation_energy_eV": 1.86}}, "ground_state": {"method": "r²SCAN", "program": "our DFT code", "energy_above_hull_meV_per_atom": 0, "magnetic_order": "none"}, "notes_on_the_results": {"notes": ["Aligned by the mean electrostatic potential, HSE06's valence-band top lies 0.34 eV below r²SCAN's, and its conduction-band bottom 0.15 eV above r²SCAN's, whose gap is 0.67 eV with the supercell's settings. Unless it is said below, a deep level stays put while those edges move, so its depth changes by that edge's shift.", "The level (−2/−4) isn't given: a further hole may well be held like the one before it, but this method can't show how deeply.", "At a charge of −4, its 4 nearest N (at first 2.16 Å away) move about 0.2 Å outwards. At a charge of 0, one Se atom nearby moves 2.0 Å towards the site, and then has 2 N at 1.96 Å. At a charge of +2, one Se atom nearby moves 3.0 Å, into the empty site, and then has 3 N at 1.85 to 1.94 Å.", "The following capture's numbers are only for information, and aren't settled, since one of its two states is never stable. At a charge of −3 the defect can capture an electron from the conduction-band bottom, which frees 0.84 eV. The atoms then move, by 1.9 amu^½ Å in mass-weighted distance, and give 0.60 eV to phonons, so the emission peaks at 0.24 eV. Of that relaxation, 0.16 eV is the correction for the cell's size, mostly for the ions' polarisation beyond it. The motion and its forces are only those within the cell. By the forces that set off that motion, the phonons' mean energy is 44 meV, and so the Huang–Rhys factor is 13. That makes the band 0.38 eV wide at half its height in the cold, and 0.46 eV at 300 K. The two states' parabolas cross 0.02 eV up, which is the classical barrier to capture without light. Any error in HSE06's gap passes into these energies. This capture is at the level (−3/−4), 0.32 eV above the valence-band top and 0.84 eV below the conduction-band bottom. That isn't among the levels above, since the state at a charge of −3 misses being stable by 0.22 eV where it comes nearest. In that state the hole traps itself. 47% of its orbital is on one N. The N's 3 bonds to Zr, of 2.08 Å, lengthen by 0.09 Å.", "These further numbers aren't settled. By r²SCAN's own states, at +2, +1, 0, −1, −2, −3 and −4, without the trapped one, the metastable (−2/−3) lies 0.19 eV above the valence-band top, and (0/−4) lies 0.53 eV above the valence-band top. A carrier in a wide orbital is counted from its band edge there, and moves with it from r²SCAN to HSE06. The energy of so spread a hole depends on the cell. At its one k-point, the perfect crystal's highest filled level lies 0.36 eV below the valence-band top.", "Whether a charge more positive than −2 is stable isn't known, since that turns on an energy that this method can't give.", "These numbers aren't settled, and are only for information. The charges that came out stable are +2, 0 and −4. With the Fermi level at the valence-band top, the formation energy came out at 7.54 eV at a charge of −1 and 8.01 eV or less at −2. A bound isn't a run's energy, but that of the next charge with a weakly bound carrier added. Counted from the valence-band top, the runs put the level (+2/0) at 0.45 eV and the level (0/−4) at 0.54 eV.", "With the Fermi level at the valence-band top, the formation energy is 8.12 eV at a charge of −3. By these runs that charge is never stable.", "The size correction reaches 2.4 eV, so the energy at a charge of −4 is less sure. At a charge of +2 it has in effect become Se on Zr's site beside a vacancy of Se. No barrier to that change was calculated, so a plain vacancy may persist, with other levels. Only the nearest neighbours are listed, so longer bonds may be left out.", "The remaining notes are on the crystal's structure and ground state.", "Learned potentials relaxed some other structures of this formula and put them higher, and DFT didn't calculate them, so one may still be lower.", "At its size, the gap in r²SCAN is typically 20 to 40% too narrow, by our tests, and can be under half the real one."], "on_the_method": {"known_error": "This sort of defect wasn't checked systematically, but donors' levels deeper than 0.1 eV were 0.4 eV from measured ones on average, and anion vacancies' 0.6 eV; formation energies were 0.5 eV off for Schottky and Frenkel pairs, nearly all in halides, and a like calculation of neutral oxygen vacancies was 0.8 eV off."}}, "run_times": {"this_property": ["Our DFT code, r²SCAN single point (10 atoms, 98 k-points): 6 s on 4 vCPUs (Intel Xeon Platinum 8488C).", "Our DFT code, HSE06 single point with band energies (10 atoms, 128 k-points, bands at 1 k-point): 42 s on 16 vCPUs (Intel Xeon).", "Our DFT code, r²SCAN single point with band energies (10 atoms, 192 k-points, bands at 4 k-points): 6 s on 4 vCPUs (Intel Xeon).", "Our DFT code, r²SCAN DFPT Γ-point phonons, permittivity and Born charges with their ground state (10 atoms, 128 k-points, further k-points of its own for the field's response): 19 s on 16 vCPUs (AMD EPYC).", "pydefect, finite-size charge corrections, 41 runs: 2 to 4 s each on 4 vCPUs, summing to 1.8 min.", "Its runs, timed or not, include those on the perfect crystal, and any on an element, but not those behind its hull of competing phases."]}}